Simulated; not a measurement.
{"series": "Ions by the loss of NEt2 from Al(NEt2)ₙ, in the gas", "what_changes": "the number of NEt2 ligands, n", "about": "These values are gathered from the members' own records, and the series may have further members that aren't given here. A pair of members is compared in the methods that have both. The methods disagree on it if two put it in opposite orders, each by more than any stated margin, and it's otherwise too close to tell if one is within that margin. Signs are counted likewise. A percentage is null where the mean size is within the margin. Agreement between methods doesn't show that they're right.", "quantities": [{"quantity": "the threshold at 0 K of dissociative attachment, with the electron on what is lost, in eV", "methods_and_checks": ["A threshold is the least energy that an electron has to bring for the parts at rest, with no barrier or resonance calculated, and a negative one means that the step gives out energy. Single points in PySCF, in a triple-zeta basis with diffuse functions (quadruple zeta for CCSD(T)), on ωB97X-D3(BJ) structures, with a shared spin–orbit shift and, unless the value is vertical, zero-point energy. A member may never have been made. Each ion has the lowest form that any start reached. Other isomers weren't searched for, and may lie lower. Thresholds of attachment aren't checked against measurements."], "members": [{"member": "e⁻ + Al(NEt2) → Al + NEt2⁻", "ωB97M-V": 3.08, "PBE0-D3(BJ)": 2.97, "r²SCAN-D4": 2.88, "B2GP-PLYP-D3(BJ)": 3.04, "CCSD(T)": 3.0}, {"member": "e⁻ + Al(NEt2)2 → Al(NEt2) + NEt2⁻", "ωB97M-V": 1.11, "PBE0-D3(BJ)": 1.35, "r²SCAN-D4": 1.42, "B2GP-PLYP-D3(BJ)": 1.32}, {"member": "e⁻ + Al(NEt2)3 → Al(NEt2)2 + NEt2⁻", "ωB97M-V": 3.43, "PBE0-D3(BJ)": 3.16, "r²SCAN-D4": 3.01, "B2GP-PLYP-D3(BJ)": 3.3}], "agreement": {"margin": 0.05, "all methods": {"on_each_member's_sign": {"agree": 3, "disagree": 0}, "on_each_pair's_order": {"agree": 3, "disagree": 0}}, "PBE0-D3(BJ) against ωB97M-V": {"on_each_member's_sign": {"agree": 3, "disagree": 0}, "on_each_pair's_order": {"agree": 3, "disagree": 0}, "mean_difference": -0.0467, "mean_absolute_difference_as_percent_of_the_mean_size": 8.1, "mean_absolute_difference_in_changes_between_members_as_percent_of_their_mean_size": 22.0}, "r²SCAN-D4 against ωB97M-V": {"on_each_member's_sign": {"agree": 3, "disagree": 0}, "on_each_pair's_order": {"agree": 3, "disagree": 0}, "mean_difference": -0.103, "mean_absolute_difference_as_percent_of_the_mean_size": 12.2, "mean_absolute_difference_in_changes_between_members_as_percent_of_their_mean_size": 31.5}, "B2GP-PLYP-D3(BJ) against ωB97M-V": {"on_each_member's_sign": {"agree": 3, "disagree": 0}, "on_each_pair's_order": {"agree": 3, "disagree": 0}, "mean_difference": 0.0133, "mean_absolute_difference_as_percent_of_the_mean_size": 5.0, "mean_absolute_difference_in_changes_between_members_as_percent_of_their_mean_size": 14.7}}}, {"quantity": "the threshold at 0 K of dissociative ionisation, in eV", "methods_and_checks": ["A threshold is the least energy that an electron has to bring for the parts at rest, with no barrier or resonance calculated, and a negative one means that the step gives out energy. Single points in PySCF, in a triple-zeta basis with diffuse functions (quadruple zeta for CCSD(T)), on ωB97X-D3(BJ) structures, with a shared spin–orbit shift and, unless the value is vertical, zero-point energy. A member may never have been made. Each ion has the lowest form that any start reached. Other isomers weren't searched for, and may lie lower. The check that follows covers only the members that are marked as within it. On 16 measured thresholds of dissociative ionisation (of halomethanes, three hydrides and three carbonyls), ωB97M-V is off by a mean of 0.25 eV (2.1%), which passes the limit of 3% that was set beforehand, as do its trends."], "members": [{"member": "e⁻ + Al(NEt2) → Al⁺ + NEt2 + 2 e⁻", "ωB97M-V": 9.39, "PBE0-D3(BJ)": 9.64, "r²SCAN-D4": 9.64, "B2GP-PLYP-D3(BJ)": 9.59, "CCSD(T)": 9.7}, {"member": "e⁻ + Al(NEt2)2 → Al(NEt2)⁺ + NEt2 + 2 e⁻", "ωB97M-V": 9.44, "PBE0-D3(BJ)": 9.4, "r²SCAN-D4": 9.36, "B2GP-PLYP-D3(BJ)": 9.55}, {"member": "e⁻ + Al(NEt2)3 → Al(NEt2)2⁺ + NEt2 + 2 e⁻", "ωB97M-V": 9.4, "PBE0-D3(BJ)": 9.22, "r²SCAN-D4": 9.19, "B2GP-PLYP-D3(BJ)": 9.46}], "agreement": {"margin": 0.05, "all methods": {"on_each_member's_sign": {"agree": 3, "disagree": 0}, "on_each_pair's_order": {"agree": 0, "disagree": 0, "too_close_to_tell": 3}}, "PBE0-D3(BJ) against ωB97M-V": {"on_each_member's_sign": {"agree": 3, "disagree": 0}, "on_each_pair's_order": {"agree": 0, "disagree": 0, "too_close_to_tell": 3}, "mean_difference": 0.01, "mean_absolute_difference_as_percent_of_the_mean_size": 1.7, "mean_absolute_difference_in_changes_between_members_as_percent_of_their_mean_size": null}, "r²SCAN-D4 against ωB97M-V": {"on_each_member's_sign": {"agree": 3, "disagree": 0}, "on_each_pair's_order": {"agree": 0, "disagree": 0, "too_close_to_tell": 3}, "mean_difference": -0.0133, "mean_absolute_difference_as_percent_of_the_mean_size": 1.9, "mean_absolute_difference_in_changes_between_members_as_percent_of_their_mean_size": null}, "B2GP-PLYP-D3(BJ) against ωB97M-V": {"on_each_member's_sign": {"agree": 3, "disagree": 0}, "on_each_pair's_order": {"agree": 0, "disagree": 0, "too_close_to_tell": 3}, "mean_difference": 0.123, "mean_absolute_difference_as_percent_of_the_mean_size": 1.3, "mean_absolute_difference_in_changes_between_members_as_percent_of_their_mean_size": null}}}, {"quantity": "the threshold at 0 K of dissociative attachment, with the electron on what remains, in eV", "methods_and_checks": ["A threshold is the least energy that an electron has to bring for the parts at rest, with no barrier or resonance calculated, and a negative one means that the step gives out energy. Single points in PySCF, in a triple-zeta basis with diffuse functions (quadruple zeta for CCSD(T)), on ωB97X-D3(BJ) structures, with a shared spin–orbit shift and, unless the value is vertical, zero-point energy. A member may never have been made. Each ion has the lowest form that any start reached. Other isomers weren't searched for, and may lie lower. Thresholds of attachment aren't checked against measurements."], "members": [{"member": "e⁻ + Al(NEt2) → Al⁻ + NEt2", "ωB97M-V": 3.42, "PBE0-D3(BJ)": 3.05, "r²SCAN-D4": 2.89, "B2GP-PLYP-D3(BJ)": 3.41, "CCSD(T)": 3.3}, {"member": "e⁻ + Al(NEt2)3 → Al(NEt2)2⁻ + NEt2", "ωB97M-V": 2.78, "PBE0-D3(BJ)": 2.63, "r²SCAN-D4": 2.55, "B2GP-PLYP-D3(BJ)": 2.86}], "agreement": {"margin": 0.05, "all methods": {"on_each_member's_sign": {"agree": 2, "disagree": 0}, "on_each_pair's_order": {"agree": 1, "disagree": 0}}, "PBE0-D3(BJ) against ωB97M-V": {"on_each_member's_sign": {"agree": 2, "disagree": 0}, "on_each_pair's_order": {"agree": 1, "disagree": 0}, "mean_difference": -0.26, "mean_absolute_difference_as_percent_of_the_mean_size": 8.4, "mean_absolute_difference_in_changes_between_members_as_percent_of_their_mean_size": 34.4}, "r²SCAN-D4 against ωB97M-V": {"on_each_member's_sign": {"agree": 2, "disagree": 0}, "on_each_pair's_order": {"agree": 1, "disagree": 0}, "mean_difference": -0.38, "mean_absolute_difference_as_percent_of_the_mean_size": 12.3, "mean_absolute_difference_in_changes_between_members_as_percent_of_their_mean_size": 46.9}, "B2GP-PLYP-D3(BJ) against ωB97M-V": {"on_each_member's_sign": {"agree": 2, "disagree": 0}, "on_each_pair's_order": {"agree": 1, "disagree": 0}, "mean_difference": 0.035, "mean_absolute_difference_as_percent_of_the_mean_size": 1.5, "mean_absolute_difference_in_changes_between_members_as_percent_of_their_mean_size": 14.1}}}]}